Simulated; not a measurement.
{"formula": "CsCrPuO6", "space_group": "Imma", "property": "electric field gradients and quadrupole couplings", "method": {"name": "r²SCAN+U (U = 1 eV on Cr and 1 eV on Pu)", "program": "dft", "known_error": "In our tests on 74 crystals, none a known magnet or with a U, 83 quadrupole couplings lay typically 10% from the measured ones, but small ones can be far off, and in four salts with nearly degenerate d orbitals Fe's Mössbauer splittings were mostly 1.6 to 3 times too large."}, "notes": ["Spin–orbit coupling is left out, which can move the gradients at and beside Pu. In our tests it moved some heavy elements' by next to nothing, and Bi's in Bi₂Se₃ by over half.", "The gradients are those of the magnetic state, whose order, uneven filling of the orbitals or slight distortion can give a site a gradient or an asymmetry that the structure's symmetry forbids. An NQR line leaves out the hyperfine field of that order, which would split it.", "The remaining notes are on the crystal's structure and ground state.", "r²SCAN+U can choose the wrong magnetic order, or give one to a crystal that really has none."], "caution": "Some of these results are doubtful; see the notes after them.", "structure": {"cell": {"a": 6.944, "b": 7.761, "c": 10.293}, "sites": [["Cs", "4e", 0, 0.25, 0.6131], ["Cr", "4c", 0.25, 0.25, 0.25], ["Pu", "4a", 0, 0, 0], ["O", "4e", 0, 0.25, 0.2937], ["O", "4e", 0, 0.25, 0.9187], ["O", "16j", 0.2008, 0.0701, 0.1218]], "relaxed_in": "r²SCAN+U (U = 1 eV on Cr and 1 eV on Pu)", "starting_structure": "a calculated one from the Alexandria database"}, "values": {"sites": null}, "ground_state": {"method": "r²SCAN+U", "program": "dft", "energy_above_hull_meV_per_atom": 219, "magnetic_order": "ferromagnetic"}, "notes_on_the_results": {"notes": ["The gradients are for atoms at rest. Vzz is the tensor's principal value of largest size, in 10²¹ V/m², and η its asymmetry. C_Q is the size of eQVzz/h, for ¹⁷O, which has spin 5/2 and Q = −25.6 mb (Stone, IAEA, INDC(NDS)-0833, 2021). A site's number counts its element's sites in the structure's order. None is given as a value, since a gradient at O didn't settle.", "The gradient at O1 didn't settle, since its Vzz of about −1.26 changes by 0.52 on a coarser mesh of k-points.", "At O2, Vzz = +4.62 along b and η = 0.20, so ¹⁷O has C_Q = 2.86 MHz and its highest NQR line at 0.852 MHz.", "At O3, Vzz = +6.53 towards a neighbouring Pu and η = 0.25, so ¹⁷O has C_Q = 4.04 MHz and its highest NQR line at 1.20 MHz.", "By Löwdin's projections, O2's p orbital along the axis of Vzz holds 1.46 electrons, and the two across it 1.60 each on average; O3's p orbital along the axis of Vzz holds 1.45 electrons, and the two across it 1.61 each on average. These counts move charge from anions to cations, so they compare only between sites with like neighbours, and to about 0.03 electron. In our tests an imbalance of under 0.2 electron followed the gradient poorly.", "Vzz at other sites: Cs +0.34, Cr −6.26, Pu −35.6. Vzz at Pu is unsure, since the f shell may be partly filled, and this calculation can't be relied on for which of its orbitals are filled.", "At another element's site that isn't called unsure, a coarser mesh of k-points may change the gradient by up to a quarter, or by 0.04 × 10²¹ V/m² where it is small.", "The remaining notes are on the crystal's structure and ground state.", "The ground state's moments on plutonium are the spins alone, without the orbital moments that spin–orbit coupling brings. The real moments on plutonium, and their order, may be quite different, or they may vanish.", "The electrons with a U may settle in several states, and this is the lowest that a search found in this cell.", "The crystal comes out as a metal with its U, which suits insulators: a U favours moments, and an order of charges or orbitals that would open a gap can be missed."]}, "run_times": {"this_property": ["r²SCAN+U single point with electric field gradients, 2 runs (18 atoms, spin-polarised): 83 s (7×7×7 k-mesh) and 2.3 min (640 k-points) on 16 vCPUs (Intel Xeon).", "r²SCAN+U single point (18 atoms, 384 k-points, spin-polarised): 88 s on 16 vCPUs (Intel Xeon).", "Together these used 82 vCPU-minutes."]}}